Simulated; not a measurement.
{"formula": "CuAuSn3", "space_group": "P-1", "property": "plasma frequency and Fermi velocity", "method": {"name": "r²SCAN", "program": "The DFT code and BoltzTraP2 26.3.1", "known_error": "In our tests on 28 metals, its plasma frequencies missed the measured ones by 13% in the median and were mostly too high, most of all in the magnets Fe and FeSn, at 1.7 and 2.6 times the measured."}, "notes": ["BoltzTraP2 interpolated the bands from 11342 irreducible k-points. The sums over the Fermi surface are at 300 K, without spin–orbit coupling. The plasma frequency is Drude's, unscreened. All electrons are taken to have one mean free path λ, which isn't calculated. Correlations that make electrons heavier are left out.", "The remaining notes are on the crystal's structure and ground state.", "The crystal's structure is within 0.1 Å of space group C2/m.", "r²SCAN puts grey tin, the reference for Sn, about 0.1 eV per atom too far below white tin, the metal (against the real difference in Mehl et al., arXiv:2010.07168). So a metal's formation energy can be about 0.1 eV too high for each Sn atom, as our fit to measured intermetallics also finds, with a wide scatter. That changes its energy above the hull only where elemental Sn is a competing phase."], "caution": "Some of these results are doubtful; see the notes after them.", "structure": {"cell": {"a": 4.035, "b": 7.194, "c": 7.788, "alpha": 93.43, "beta": 89.97, "gamma": 106.05}, "sites": [["Cu", "2i", 0.2032, 0.4052, 0.0566], ["Au", "2i", 0.3915, 0.7816, 0.4677], ["Sn", "2i", 0.0613, 0.1222, 0.2844], ["Sn", "2i", 0.2376, 0.4762, 0.7007], ["Sn", "2i", 0.4042, 0.8115, 0.0943]], "relaxed_in": "r²SCAN", "starting_structure": "a calculated one from the Alexandria database"}, "values": {"plasma_frequency_eV": 6.73, "rms_fermi_velocity_1e5_m_per_s": 9.54, "resistivity_times_mean_free_path_1e-16_ohm_m2": 10.9, "lowest_plasma_frequency_eV": 5.95, "highest_plasma_frequency_eV": 7.19, "resistivity_times_mean_free_path_along_best_axis_1e-16_ohm_m2": 9.8, "resistivity_times_mean_free_path_along_worst_axis_1e-16_ohm_m2": 13.4}, "ground_state": {"method": "r²SCAN", "program": "dft", "energy_above_hull_meV_per_atom": 119, "magnetic_order": "none"}, "notes_on_the_results": {"notes": ["The plasma frequency is 7.19 eV at 7° from a, 6.99 at 22° from [111] and 5.95 at 18° from [01−1], with a root mean square of 6.73. On their own k-mesh, these sums have 0.41 states per eV and atom at the Fermi level.", "The resistivity times λ is 9.80 × 10⁻¹⁶ Ω m² at 7° from a, 10.2 at 18° from [111] and 13.4 at 15° from [01−1], with a harmonic mean of 10.9.", "These figures aren't quite converged: between the two densest k-meshes that were used, the lowest, the middle and the highest plasma frequency differ by 0.18, 0.33 and 0.12 eV, and their root mean square by 3%."]}, "run_times": {"this_property": ["r²SCAN single point with band energies, 22 runs (10 atoms, 240 k-points): from 17 s (bands at 182 k-points) to 54 s (bands at 1,134 k-points) on 16 vCPUs (AMD EPYC), summing to 13 min.", "BoltzTraP2, band interpolation and Boltzmann transport, 3 runs (10 atoms, 8 bands): from 12 s (182 irreducible k-points) to 16 s (1,352 irreducible k-points) on 4 vCPUs (AMD EPYC), summing to 42 s.", "BoltzTraP2, band interpolation and Boltzmann transport, 2 runs (10 atoms, 8 bands): 40 s (4,096 irreducible k-points) and 8.7 min (11,342 irreducible k-points) on 32 vCPUs (AMD EPYC).", "Together these used 8.5 vCPU-hours."]}}